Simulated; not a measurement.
{"property": "core-level binding energies and their shifts (XPS)", "surface": "Si₀.₅Ge₀.₅(100)-(2×1), with one H on each dimer atom", "species": "TaCl5 (tantalum pentachloride), adsorbed whole. Its Ta is bonded to 1 H of the surface.", "structure_from": "r²SCAN+rVV10 in our DFT code relaxed it, after a search with a learned potential. It's the lowest structure found in which the adsorbate stays whole, and its reactions, which may lead lower, weren't searched for. In that functional it lies at -0.81 eV from the clean slab and the free adsorbate.", "series": ["Core levels after adsorption of compounds of Ta on Si₀.₅Ge₀.₅(100)-(2×1), with one H on each dimer atom, changing the ligands", "Core levels after adsorption of the compounds MCl5 on Si₀.₅Ge₀.₅(100)-(2×1), with one H on each dimer atom, changing the central atom M", "Core levels after adsorption of TaCl5 on H-ended (100) faces, changing the semiconductor", "Core levels after adsorption of TaCl5 on Si₀.₅Ge₀.₅(100), changing how the surface is ended"], "slab": "The slab was cut from the bulk crystal, with 7 atomic layers and an H-capped back. The lowest 2 layers and their H are held. Here its cell has 28 Si, 28 Ge, 24 H, Ta and 5 Cl in all, on 1.22 nm², which makes 0.82 of the added species per nm². The alloy is one random arrangement, with each layer half Ge and every dimer Si–Ge, whereas Ge gathers at a real face.", "definition": "A binding energy is the energy that takes one electron out of that atom's core shell, with the other electrons relaxed and the nuclei held, as in the main line of an X-ray photoelectron spectrum (XPS). It counts from the clean face's vacuum level, with the substrate's own lines held where they are on the clean face, as spectra are aligned in practice. A measured spectrum counts from the sample's Fermi level, and so lies several eV lower, so it's the distances between the lines here, the substrate's included, that compare with one. A shift is this line less the other, so that a positive one is a higher binding energy. Its initial-state part is the change in the depth of the shell's Kohn–Sham level without a hole, and its final-state part is the rest, which is negative where the hole is better screened. Satellites, multiplets and vibrations are left out.", "method": "Plane-wave PAW DFT in VASP 6.6.1, in r²SCAN, HSE06 and PBEsol, all on that one structure, with a cutoff of 450 eV, real-space projectors, Gaussian smearing of 0.05 eV, a shifted 2×2 mesh, and the Coulomb kernel cut off across the vacuum. The PAW files are Si_GW, Ge_d, H, Ta_pv and Cl_GW. Each energy is the difference of two self-consistent total energies, with and without the hole (ΔSCF). The hole is spherical and has no spin, and the rest of the core is frozen. The runs have no spin. The electron leaves the slab. Our own classical correction turns the thin slab, with a hole in every cell, into a thick solid with one hole. It treats the hole as a charge in a layered dielectric (after Komsa and Pasquarello, Phys. Rev. Lett. 110, 095505, 2013), whose permittivity is the slab's own answer to a field in r²SCAN. With a hole the bands' fillings are held, with few or no empty bands, so VASP's warnings of too few bands and of their order are expected. The energy is minimised until a step gains under 3 meV, or for at most 16 steps (twice, if those still gain over 30), in PBEsol from the ground state's orbitals, and then in each other functional from the last one's. That aims at the state which grows out of the ground state, though where the hole pulls an empty level down, electrons can drift into it. Ge's 3d shell is in the valence, so a hole in its 3p shell stands in for one in 3d. HSE06 took one point of that mesh, plus r²SCAN's change from there to the whole mesh. Charges are Bader's, from critic2, and count the hole's own. They're only a rough guide to a shift, since a hole makes its atom's basin swell, and the border between two atoms of one element moves easily. So a species' gain of Bader electrons overstates what the hole draws from the slab, most of all where its atom is bonded to the surface. A bond here is a distance within about 0.4 Å of the sum of two covalent radii.", "scale": "The calculation gives only differences, so each functional is made to match one measured line of each element, which no shift depends on: Ta 4f7/2 at 21.6 eV from the Fermi level in tantalum (as given by the X-Ray Data Booklet), with HSE06 made to match r²SCAN on TaCl5 gas instead; Cl 2p3/2 at 207.39 eV in HCl gas (as given by Beach, 1985); Ge 3d5/2 at 36.85 eV in GeH4 gas (our estimate from the unresolved doublet's 36.9 eV in Perry and Jolly, 1973, on a later calibration); Si 2p3/2 at 107.1 eV in SiH4 gas (our estimate from the 107.3 eV that Ozaki et al., 2016 give for Si 2p, which we take for the doublet's centre). ", "known_errors": "Our lab check was on bare and ended faces of Si, Ge, diamond and SiC, small organic molecules on Si and Ge, and bare III–V faces. r²SCAN missed 31 measured shifts between two lines of one element in one sample by 0.12 eV on average, or 25% of their mean size (HSE06 by 0.12 eV and PBEsol by 0.14 eV), and by 0.6 at most, and had the right sign in 24 of the 25 of 0.2 eV or more. It missed 6 distances between lines of unlike elements by 0.17 eV on average, or 0.06% (HSE06 by 0.16 eV and PBEsol by 0.24 eV), and by 0.3 at most. In a change of those from one species or surface to another it missed by 0.23 eV, or 25% of the changes' mean size. That met our own marks. It had no case like this one, with such a species on this sort of substrate, so these values' errors may be larger. A transition metal's own line in a compound is less sure: r²SCAN missed 6 measured shifts of Ti, Cr, Fe and Co between gases by 0.45 eV on average, or 18% (HSE06 by 0.30 eV). The scale of Ta is set in a metallic crystal, and carries over to other materials less well. On such scales r²SCAN's binding energies of gases were off from measurements by -0.1 to +0.1 eV for Sn, -1.2 to -0.3 eV for Ti, -1.1 to -0.3 eV for Cr, +0.3 to +0.4 eV for Fe and +0.2 to +0.9 eV for Co (at most 0.3%), and no other element was tested. A distance between such a line and another element's has that error too, and shifts between like compounds should be surer. On the molecules by which we chose the PAW files, r²SCAN's shifts differed on average from those of all-electron PySCF, whose whole core relaxes, by 0.19 eV for Ta (6%; 3 molecules; 0.07 eV in the final-state part alone), 0.09 eV for Cl (3%; 7 molecules; 0.03 eV in the final-state part alone), 0.04 eV for Ge (1%; 5 molecules; 0.10 eV in the final-state part alone) and 0.18 eV for Si (7%; 6 molecules; 0.11 eV in the final-state part alone). In tests on a few insulators and semiconductors, a line moved by 0.03 eV on average and 0.16 at most with the holes twice as far apart, at the same coverage (21 holes, in PBEsol); by 0.03 eV on average and 0.10 at most with a thicker slab (9 holes, in PBEsol); by 0.01 eV on average and 0.08 at most with a finer k-mesh (15 holes, in PBEsol); by 0.03 eV on average and 0.13 at most with a cutoff of 600 eV and exact projectors (9 holes, in r²SCAN). Between our thin slabs of one compound, the distance of the substrate's own lines from each other varies by up to about 0.4 eV (0.7 in SrTiO₃). No shift of a surface species from a free molecule was checked against measurements, and such a one also has the error of the face's vacuum level. The lines are for this coverage, and include the field of the species in the other cells. In three PBEsol tests outside metals, a quarter of the coverage moved a line by 0.14 to 0.37 eV, or 14 to 27% of the species' change to the vacuum level. A line also depends on its structure: bonds 0.02 Å shorter moved one molecule's Hf 4f by 0.22 eV.", "substrate": {"about": "Its own lines are of a hole on one atom near the clean slab's middle, which is only 4 Å under its outermost atoms, moved by their initial-state shifts to the mean of that element's atoms there.", "binding_energy_eV": {"Si 2p3/2": {"r²SCAN": 103.95, "HSE06": 104.0, "PBEsol": 104.08}, "Ge 3d5/2": {"r²SCAN": 33.63, "HSE06": 33.68, "PBEsol": 33.69}}, "standard_deviation_of_those_atoms'_levels_in_r²SCAN_eV": {"Si": 0.18, "Ge": 0.12}, "electronic_permittivity_in_the_slab's_middle_in_r²SCAN": 12.5, "change_of_the_vacuum_level_from_the_clean_face's_in_r²SCAN_eV": 0.45}, "lines": [{"line": "Ta 4f7/2", "atom": "Ta1", "which_is": "Ta in TaCl5, bonded to H and 5 Cl", "atoms_like_it_with_itself": 1, "bond_lengths_ang": {"H": [1.99], "Cl": [2.26, 2.32, 2.33, 2.33, 2.34]}, "height_over_the_clean_face's_outermost_heavy_atom_ang": 3.2, "rerun": "So r²SCAN and HSE06 were run again from r²SCAN's own ground state, which stops sooner, with less of that transfer, and those are the values here. Where a transfer is real, the first value may be the better one. PBEsol's correction for the images takes the new dipole too. At first r²SCAN gave 31.23 eV.", "doubt": "Its energy was slow to settle, probably as electrons drifted into a level that the hole pulls down. So every functional's value may include some or all of that transfer, and a measured line may be split, or lie higher. ", "binding_energy_eV": {"r²SCAN": 31.5, "HSE06": 31.5, "PBEsol": 30.84}, "shifts": [{"from": "free TaCl5's Ta bonded to 5 Cl", "eV": {"r²SCAN": -2.35, "HSE06": -2.34, "PBEsol": -2.41}, "initial-state_part_in_r²SCAN_eV": -0.63, "final-state_part_in_r²SCAN_eV": -1.72}], "in_r²SCAN": {"bader_charge_without_and_with_the_hole_e": [2.47, 2.14], "species'_gain_of_bader_electrons_with_the_hole": 0.31, "correction_for_the_hole's_images_already_included_eV": 2.92}}, {"line": "Cl 2p3/2", "atom": "Cl2", "which_is": "Cl in TaCl5, bonded to Ta", "atoms_like_it_with_itself": 4, "bond_lengths_ang": {"Ta": [2.34]}, "height_over_the_clean_face's_outermost_heavy_atom_ang": 2.1, "binding_energy_eV": {"r²SCAN": 203.64, "HSE06": 203.66, "PBEsol": 203.62}, "shifts": [{"from": "free TaCl5's Cl bonded to Ta (the mean of 5 such atoms, at 205.97 eV in r²SCAN, which lie from 205.54 to 206.26)", "eV": {"r²SCAN": -2.33, "HSE06": -2.35, "PBEsol": -2.35}, "initial-state_part_in_r²SCAN_eV": -0.83, "final-state_part_in_r²SCAN_eV": -1.5}], "in_r²SCAN": {"bader_charge_without_and_with_the_hole_e": [-0.55, 0.06], "species'_gain_of_bader_electrons_with_the_hole": 0.15, "correction_for_the_hole's_images_already_included_eV": 2.92}}, {"line": "Cl 2p3/2", "atom": "Cl3", "which_is": "Cl in TaCl5, bonded to Ta", "atoms_like_it_with_itself": 1, "bond_lengths_ang": {"Ta": [2.26]}, "height_over_the_clean_face's_outermost_heavy_atom_ang": 5.3, "binding_energy_eV": {"r²SCAN": 204.38, "HSE06": 204.43, "PBEsol": 204.32}, "shifts": [{"from": "free TaCl5's Cl bonded to Ta (the mean of 5 such atoms, at 205.97 eV in r²SCAN, which lie from 205.54 to 206.26)", "eV": {"r²SCAN": -1.58, "HSE06": -1.57, "PBEsol": -1.65}, "initial-state_part_in_r²SCAN_eV": -0.18, "final-state_part_in_r²SCAN_eV": -1.4}], "in_r²SCAN": {"bader_charge_without_and_with_the_hole_e": [-0.47, 0.13], "species'_gain_of_bader_electrons_with_the_hole": 0.22, "correction_for_the_hole's_images_already_included_eV": 3.2}}], "agreement_of_the_functionals": {"shifts_whose_sign_they_agree_on": 3, "shifts_whose_sign_they_disagree_on": 0, "their_mean_span": "0.05 eV, or 3% of the shifts' mean size"}, "structure": {"about": "In Å, with z along the outward normal. The atoms with lines are numbered, and the rest of the species and the slab's nearest atoms follow.", "cell_ang": [[11.067, 0.0, 0.0], [0.0, 11.067, 0.0], [0.0, 0.0, 25.0]], "atoms": ["Ta1 0.00 0.00 0.00", "Cl2 -0.10 -2.08 -1.05", "Cl3 0.35 -0.67 2.13", "H -0.25 0.61 -1.88", "Cl 2.20 0.18 -0.74", "Cl -2.33 0.05 -0.06", "Cl -0.02 2.30 0.29", "Ge -0.74 0.92 -3.35", "H 2.80 -2.54 -1.84", "H -3.15 -2.43 -1.82", "H 2.40 3.21 -1.79", "Ge 1.19 1.83 -4.51", "Si -2.44 2.67 -3.23", "Ge -1.68 -1.04 -4.41", "H -0.12 -5.36 -1.76", "H 5.42 0.10 -1.73", "H -2.72 3.02 -1.81"]}, "run_times": ["the ground state of a slab in VASP, in PBEsol and then r²SCAN, with its answer to a field (86 atoms): 889 s on 16 vCPUs (AMD EPYC).", "the ground state of a slab in VASP, in PBEsol and then r²SCAN and then HSE06 (86 atoms): 2,098 s on 16 vCPUs (AMD EPYC).", "a core hole of a slab in VASP, in PBEsol and then r²SCAN, 3 runs (86 atoms): 422 to 767 s each on 16 vCPUs (AMD EPYC, Intel Xeon).", "a core hole of a slab in VASP, in PBEsol and then r²SCAN and then HSE06, 3 runs (86 atoms): 848 to 2,288 s each on 16 vCPUs (AMD EPYC, Intel Xeon).", "a core hole of a slab in VASP, in r²SCAN (86 atoms): 632 s on 16 vCPUs (AMD EPYC).", "a core hole of a slab in VASP, in r²SCAN and then HSE06 (86 atoms): 1,353 s on 16 vCPUs (AMD EPYC)."]}